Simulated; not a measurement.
{"formula": "HgSb4S8", "space_group": "C2/c", "property": "the electronic and static permittivities, Born charges and optical vibrations at Γ", "method": {"name": "the dielectric response, starting from the crystal as relaxed in r²SCAN", "program": "our DFT code", "run_in": "r²SCAN", "as_run": ["Our DFT code calculated the response to a field and the vibrations at Γ by perturbation theory in r²SCAN, for the relaxed crystal. The k-mesh may be coarse for the vibrations. It wasn't refined further, since a small error in their forces would change the static permittivity by under 4%."], "by_quantity": ["birefringence: r²SCAN, of the electrons alone, at long wavelengths; in size", "refractive index: r²SCAN, of the electrons alone, at long wavelengths"], "in_general": "Perturbation theory gives the electronic permittivity and, except in most magnets, the Born charges. Where it can't take the ground state's functional, another stands in. Harmonic vibrations give the ions' part. Against measurements, r²SCAN's electronic permittivity was typically 5% off (HSE06's 2%), at worst 31% high or 66% low, and the top frequency 3%. Across 120 crystals, r²SCAN's static permittivity was typically 4% off below 20, and 21% above. Our DFT code gives the electrons' response and force constants. A repeat uses VASP. Our own scripts take slopes where runs give only forces or Berry phases, impose symmetry and sum rules, find the modes, and apply Gonze and Lee's formulas."}, "notes": ["Our DFT code calculated the response to a field and the vibrations at Γ by perturbation theory in r²SCAN, for the relaxed crystal. The k-mesh may be coarse for the vibrations. It wasn't refined further, since a small error in their forces would change the static permittivity by under 4%."], "caution": "Some of these results are doubtful; see the notes after them.", "values": {"electronic_permittivity": 8.83, "static_permittivity": 30.6, "refractive_index": 2.971, "birefringence": 0.528, "lowest_optical_vibration_at_Γ_in_cm⁻¹": 18, "highest_vibration_at_Γ_without_the_longitudinal_shift_in_cm⁻¹": 480, "highest_vibration_at_Γ_with_the_longitudinal_shift_in_cm⁻¹": 480}, "structure": {"cell": {"a": 22.089, "b": 4.039, "c": 30.504, "beta": 103.86}, "sites": [["Hg", "4a", 0, 0, 0], ["Hg", "4e", 0, 0.5044, 0.25], ["Sb", "8f", 0.072, 0.0689, 0.8685], ["Sb", "8f", 0.0723, 0.4331, 0.1183], ["Sb", "8f", 0.2155, 0.4378, 0.0426], ["Sb", "8f", 0.2157, 0.1045, 0.7919], ["S", "8f", 0.0386, 0.0095, 0.6714], ["S", "8f", 0.0382, 0.4911, 0.4216], ["S", "8f", 0.0908, -0.0053, 0.5591], ["S", "8f", 0.0902, 0.5001, 0.3095], ["S", "8f", 0.1834, 0.4643, 0.2289], ["S", "8f", 0.1838, 0.0155, 0.9791], ["S", "8f", 0.2233, 0.0232, 0.6484], ["S", "8f", 0.2229, 0.4857, 0.8985]], "relaxed_in": "r²SCAN", "starting_structure": "a measured one from the Crystallography Open Database"}, "notes_on_the_results": {"notes": ["Electronic permittivity ε∞, with the ions held: 10.04 along b, and from 6.97 to 9.48 in the plane of a and c, with a mean of 8.83. Well below the gap and above the vibrations, the mean gives a refractive index of 2.971, and the birefringence is 0.528. Light that passes straight through the layers has indices of 3.069 and 3.168, which differ by 0.099.", "Born charges in e, as means over directions, with their range over an element's sites: Hg +1.55 to +1.56, Sb +3.94 to +4.13, S −2.49 to −1.61.", "Static permittivity, with the ions free and the cell held: 62.8 along b, and from 10.3 to 18.7 in the plane of a and c, with a mean of 30.6. For a field straight across the layers it is 10.9. Of the 21.8 that the ions add to the mean, 11.0 comes from the vibration at 101 cm⁻¹ (kinetic energy 75% S and 18% Sb) and 2.54 from that at 46 cm⁻¹ (52% Hg and 41% Sb). The lowest vibration that adds 0.1 or more is at 31 cm⁻¹ (57% Sb, 24% Hg and 19% S), and adds 0.18. The polar vibrations' mean frequency, weighted by what each adds and taken over inverse squares, is 70 cm⁻¹.", "Optical vibrations at Γ, without the longitudinal shift, run from 18 to 480 cm⁻¹, and number 153. The lowest one's kinetic energy is 58% Sb, 22% S and 20% Hg, and the highest one's 100% S. With the field that a long polar wave brings, the polar vibrations reach 479 cm⁻¹ at most, so the highest frequency is still the 480 of one that isn't polar.", "The lowest frequency is too near zero to tell whether the crystal would distort, since for such a vibration a real one under 20 cm⁻¹ can't be told from an imaginary one."], "on_the_method": {"caveats": ["The lowest frequency is too near zero to tell whether the crystal would distort, since for such a vibration a real one under 20 cm⁻¹ can't be told from an imaginary one."]}}, "run_times": {"this_calculation": ["Our DFT code, r²SCAN DFPT Γ-point phonons, permittivity and Born charges with their ground state (52 atoms, 20 k-points, 20-point k-mesh for the density and further k-points of its own for the field's response): 16 min on 16 vCPUs (AMD EPYC)."]}}